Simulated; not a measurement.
{"formula": "Zr5Te", "space_group": "C2/m", "property": "Bader charges", "method": {"name": "r²SCAN, with Bader's analysis of the density", "program": "our DFT code", "known_error": "In our tests on over 100 crystals, our DFT code's and VASP's mean charges of an element differed by 0.01 e in the median, and by about 0.3 e at most, in perchlorates, where our DFT code's match a calculation with all the electrons."}, "notes": ["A Bader charge is not an oxidation state: in a salt it's usually smaller, and in an alloy it also counts how the atoms share the space.", "Our own script averages the atoms' charges, and gives any maximum of the density on a bond between two like atoms of a non-metal or metalloid to those atoms.", "Electrons between the atoms, as in an electride, count as an atom's unless the density has a maximum there.", "The values leave out spin–orbit coupling."], "structure": {"cell": {"a": 11.719, "b": 3.752, "c": 6.521, "beta": 106.7}, "sites": [["Zr", "2a", 0, 0, 0], ["Zr", "4i", 0.3305, 0, 0.1665], ["Zr", "4i", 0.3384, 0, 0.6739], ["Te", "2c", 0, 0, 0.5]], "relaxed_in": "r²SCAN", "starting_structure": "a calculated one from the Alexandria database"}, "values": {"mean_charges_e": {"Zr": 0.28, "Te": -1.39}, "mean_basin_volumes_Å3": {"Zr": 21.4, "Te": 30.5}}, "ground_state": {"method": "r²SCAN", "program": "our DFT code", "energy_above_hull_meV_per_atom": 132, "magnetic_order": "none"}, "run_times": {"this_property": ["Our DFT code, r²SCAN single point with Bader charges (6 atoms, 756 k-points): 37 s on 4 vCPUs (AMD EPYC)."]}}